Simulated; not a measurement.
{"formula": "NaInTe2", "space_group": "I4/mcm", "property": "effective masses", "method": {"name": "r²SCAN+rVV10 without spin–orbit coupling or phonons, as the bare bands' conductivity masses, averaged over each edge's carriers at 300 K", "program": "The DFT code and BoltzTraP2 26.3.1", "known_error": "In our tests against HSE06 with spin–orbit coupling, r²SCAN's mean masses were 8% off for the electrons of 12 semiconductors and 13% off for the holes of nine, which were mostly too light."}, "notes": ["A carrier's mass is the harmonic mean over directions.", "The distance to the next band is the least at one k-point, among the states within 0.1 eV of the edge.", "Spin–orbit coupling on its heavy atoms can change the masses markedly.", "Coordinates of k are in the reciprocal axes of the conventional cell.", "The remaining notes are on the crystal's structure and ground state.", "Without spin–orbit coupling, a narrow gap in r²SCAN+rVV10 of a compound of Sb, Te, Hg or Tl can be too wide as well as too narrow."], "caution": "The crystal's structure or ground state is in some doubt; see the notes after the results.", "structure": {"cell": {"a": 8.279, "c": 7.198}, "sites": [["Na", "4a", 0, 0, 0.25], ["In", "4b", 0, 0.5, 0.25], ["Te", "8h", 0.1855, 0.6855, 0]], "relaxed_in": "r²SCAN+rVV10", "starting_structure": "a measured one from the Crystallography Open Database"}, "values": {"electron_mass_mₑ": 0.26, "electron_masses_by_direction_mₑ": {"in the ab plane": 0.27, "along c": 0.23}, "electron_density_of_states_mass_mₑ": 0.25, "effective_density_of_conduction_states_at_300_K_per_cm3": 3.1e+18, "conduction_bottom_at": "zone-boundary point k = (1, 0, 0)", "distance_to_the_next_conduction_band_eV": 2.21, "hole_mass_mₑ": 0.62, "hole_masses_by_direction_mₑ": {"in the ab plane": 0.47, "along c": 1.7}, "hole_density_of_states_mass_mₑ": 1.7, "effective_density_of_valence_states_at_300_K_per_cm3": 5.7e+19, "valence_top_at": "near k = (0.19, 0.19, 0)", "distance_to_the_next_valence_band_eV": 0.2}, "ground_state": {"method": "r²SCAN+rVV10", "program": "dft", "energy_above_hull_meV_per_atom": 0, "magnetic_order": "none"}, "notes_on_the_results": {"notes": ["The remaining notes are on the crystal's structure and ground state.", "Only estimates put some other structures of this formula higher, so one may still be lower. They rest partly on a stored DFT result in the DFT code's r²SCAN, shifted by a fit to the scale of the DFT code's r²SCAN+rVV10, and partly on a structure that a learned potential relaxed, and DFT didn't."]}, "run_times": {"this_property": ["r²SCAN+rVV10 single point with band energies, 2 runs (8 atoms, 5×5×5 k-mesh): 6 s (bands at 1 k-point) and 10 s (bands at 30 k-points) on 4 vCPUs (AMD EPYC).", "r²SCAN+rVV10 single point with band energies, 5 runs (8 atoms, 5×5×5 k-mesh): from 7 s (bands at 210 k-points) to 16 s (bands at 320 k-points) on 16 vCPUs (AMD EPYC), summing to 56 s.", "BoltzTraP2, band interpolation and Boltzmann transport (8 atoms, 5 bands, 610 irreducible k-points): 13 s on 4 vCPUs (Intel Xeon).", "Together these used 17 vCPU-minutes."]}}